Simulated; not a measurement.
{"formula": "Pd2RuTe2", "space_group": "Ibam", "property": "Bader charges", "method": {"name": "r²SCAN, with Bader's analysis of the density", "program": "our DFT code", "known_error": "In our tests on over 100 crystals, our DFT code's and VASP's mean charges of an element differed by 0.01 e in the median, and by about 0.3 e at most, in perchlorates, where our DFT code's match a calculation with all the electrons."}, "notes": ["A Bader charge is not an oxidation state: in a salt it's usually smaller, and in an alloy it also counts how the atoms share the space.", "Our own script averages the atoms' charges, and gives any maximum of the density on a bond between two like atoms of a non-metal or metalloid to those atoms.", "Electrons between the atoms, as in an electride, count as an atom's unless the density has a maximum there.", "The values leave out spin–orbit coupling."], "values": {"mean_charges_e": {"Pd": -0.12, "Ru": -0.12, "Te": 0.18}, "mean_basin_volumes_Å3": {"Pd": 18.1, "Ru": 16.1, "Te": 22.6}}, "structure": {"cell": {"a": 6.346, "b": 11.032, "c": 5.571}, "sites": [["Pd", "8j", 0.1323, 0.394, 0], ["Ru", "4a", 0, 0, 0.25], ["Te", "8j", 0.2239, 0.1471, 0]], "relaxed_in": "r²SCAN", "starting_structure": "a calculated one from the Alexandria database"}, "ground_state": {"method": "r²SCAN", "program": "our DFT code", "energy_above_hull_meV_per_atom": 84, "magnetic_order": "none"}, "run_times": {"this_property": ["Our DFT code, r²SCAN single point with Bader charges (10 atoms, 576 k-points): 14 s on 16 vCPUs (AMD EPYC)."]}}